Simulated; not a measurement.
{"formula": "Er2Ge2O7", "space_group": "P4_12_12", "property": "band gap", "method": {"name": "HSE06, without phonons or spin–orbit coupling", "program": "our DFT code", "known_error": "In our tests on crystals other than halides to which it gave 4 to 6 eV, HSE06 missed 14 measured band gaps by 0.4 eV on average, nearly always too narrow, and 28 edges of absorption by as much, either way."}, "notes": ["Real 4f levels can lie within the gap, and absorb light below it.", "The remaining notes are on the crystal's structure and ground state.", "A real form can lie above another if it is made at high pressure or temperature. DFT can also misrank two forms, as r²SCAN puts rutile above anatase, and hcp Co above bcc.", "Er is calculated as trivalent, with its 4f electrons held in the core, so their moment and levels are left out. Its PAW file is pslibrary's, regenerated with an added f projector that was set by agreement with VASP."], "structure": {"cell": {"a": 6.754, "c": 12.304}, "sites": [["Er", "8b", 0.1265, 0.3546, 0.1145], ["Ge", "8b", 0.1005, 0.151, 0.6315], ["O", "4a", 0.8041, 0.8041, 0], ["O", "8b", 0.0342, 0.0778, 0.872], ["O", "8b", 0.0645, 0.6623, 0.179], ["O", "8b", 0.1432, 0.3192, 0.2942]], "relaxed_in": "r²SCAN", "starting_structure": "a measured one from the Crystallography Open Database"}, "values": {"band_gap_eV": 5.77, "gap_type": "direct", "valence_top_at": "Γ", "conduction_bottom_at": "Γ", "least_direct_gap_eV": 5.77}, "ground_state": {"method": "r²SCAN", "program": "our DFT code", "energy_above_hull_meV_per_atom": 16, "band_gap_eV": 4.64, "magnetic_order_without_4f_moments": "none"}, "notes_on_the_results": {"notes": ["The remaining notes are on the crystal's structure and ground state.", "The crystal lies 16 meV per atom above another structure of this formula, one built by analogy with a form of Ho₂Ge₂O₇, in space group Fd-3m."]}, "run_times": {"this_property": ["Our DFT code, HSE06 single point with band energies (44 atoms, 8 k-points, bands at 3 k-points): 4.5 min on 16 vCPUs (AMD EPYC)."]}}